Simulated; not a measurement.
{"formula": "Zr2SnC", "space_group": "P6_3/mmc", "property": "the elastic constants, and the bulk, shear and Young's moduli, in a hybrid", "method": {"name": "small strains in a hybrid, starting from the crystal as relaxed in B3LYP", "program": "dft", "run_in": "B3LYP", "as_run": ["The DFT code strained the relaxed crystal in B3LYP. Its stresses are corrected for a coarse k-mesh by runs of r²SCAN. r²SCAN has next to no gap there, so a second coarse mesh checks that correction. With unscreened exchange a metal's shear constants may be further off."], "in_general": "The crystal is strained slightly along each independent direction, in the hybrid that relaxed it and its own magnetic order. Each cell's atoms are relaxed on a coarse k-mesh, and r²SCAN's change of stress on a fine one corrects for that, except in a magnetic or correlated insulator, or where a strain nearly closes r²SCAN's gap. The moduli are Hill's means at 0 K. The DFT code relaxes the crystal and each strained cell's atoms, and gives the stresses. Our own scripts combine them and fit the constants.", "caveats": ["Those differ slightly, which adds to the error of any difference between the runs, and can by itself fail a check."]}, "caution": "Some of these results are doubtful; see the notes after them.", "structure": {"cell": {"a": 3.405, "c": 14.727}, "sites": [["Zr", "4f", "1/3", "2/3", 0.5841], ["Sn", "2c", "1/3", "2/3", 0.25], ["C", "2a", 0, 0, 0]], "relaxed_in": "B3LYP", "starting_structure": "a calculated one from the Materials Project"}, "values": {"bulk_modulus_in_GPa": 123, "shear_modulus_in_GPa": 79, "Young's_modulus_in_GPa": 195}, "notes_on_the_results": {"notes": ["The DFT code strained the relaxed crystal in B3LYP. Its stresses are corrected for a coarse k-mesh by runs of r²SCAN. r²SCAN has next to no gap there, so a second coarse mesh checks that correction. With unscreened exchange a metal's shear constants may be further off.", "Elastic constants in GPa (atoms relaxed under strains of about 2%, x along a and y in the plane of a and b): C₁₁ = 227, C₁₂ = 79.4, C₁₃ = 66.3, C₃₃ = 226, C₄₄ = 83.7.", "A polycrystal, by Hill's mean: bulk modulus 123 GPa, shear modulus 79.2 GPa, Young's modulus 195 GPa, Poisson's ratio 0.23.", "With 243 k-points on the coarse mesh in place of 128, the bulk and shear moduli are 122 and 80.2 GPa, and single strains' stiffnesses move by up to 4%.", "Held at B3LYP's lattice and not its own, and with its atoms relaxed, r²SCAN gives a bulk modulus of 124 GPa and a shear modulus of 82.4 GPa."], "on_the_method": {"caveats": ["With 243 k-points on the coarse mesh in place of 128, the bulk and shear moduli are 122 and 80.2 GPa, and single strains' stiffnesses move by up to 4%."]}}, "run_times": {"this_calculation": ["r²SCAN relaxation in a fixed cell for the elastic constants, 5 runs (8 atoms, 2,000 k-points): from 24 s (3 steps) to 2.0 min (5 steps) on 16 vCPUs (Intel Xeon), summing to 5.3 min.", "B3LYP relaxation in a fixed cell for the elastic constants, 4 runs (8 atoms, 128 k-points): from 96 s (3 steps) to 4.3 min (4 steps) on 16 vCPUs, summing to 11 min.", "r²SCAN single point for the elastic constants, 8 runs (8 atoms): from 6 s (128 k-points) to 11 s (243 k-points) on 4 vCPUs (Intel Xeon), summing to 63 s.", "r²SCAN single point for the elastic constants, 2 runs (8 atoms, 2,000 k-points): 18 s each on 4 vCPUs (Intel Xeon).", "r²SCAN single point for the elastic constants, 2 runs (8 atoms, 2,000 k-points): 13 to 29 s each on 16 vCPUs.", "B3LYP single point for the elastic constants, 4 runs (8 atoms, 243 k-points): 30 s to 2.0 min each on 16 vCPUs, summing to 4.8 min.", "Together these used 6.0 vCPU-hours."]}}